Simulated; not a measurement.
{"formula": "EuNbO3", "space_group": "Imma", "property": "Bader charges", "method": {"name": "r²SCAN, with Bader's analysis of the density", "program": "our DFT code", "known_error": "In our tests on over 100 crystals, our DFT code's and VASP's mean charges of an element differed by 0.01 e in the median, and by about 0.3 e at most, in perchlorates, where our DFT code's match a calculation with all the electrons."}, "notes": ["A Bader charge is not an oxidation state: in a salt it's usually smaller, and in an alloy it also counts how the atoms share the space.", "Our own script averages the atoms' charges, and gives any maximum of the density on a bond between two like atoms of a non-metal or metalloid to those atoms.", "Electrons between the atoms, as in an electride, count as an atom's unless the density has a maximum there.", "The remaining notes are on the crystal's structure and ground state.", "r²SCAN puts Eu's filled 4f levels too high, which narrows the gap of a compound of divalent Eu or closes it, and its volume can be 5% too small.", "Without a U, r²SCAN can turn an insulating oxide or halide with moments into a metal.", "r²SCAN can choose the wrong magnetic order in a metal."], "caution": "The crystal's structure or ground state is in some doubt; see the notes after the results.", "values": {"mean_charges_e": {"Eu": 1.63, "Nb": 2.44, "O": -1.36}, "mean_basin_volumes_Å3": {"Eu": 17.4, "Nb": 9.9, "O": 12.5}}, "structure": {"cell": {"a": 5.668, "b": 7.99, "c": 5.722}, "sites": [["Eu", "4e", 0, 0.25, 0.4931], ["Nb", "4a", 0, 0, 0], ["O", "4e", 0, 0.25, 0.9363], ["O", "8g", 0.25, 0.0339, 0.25]], "relaxed_in": "r²SCAN", "starting_structure": "a measured one from the Crystallography Open Database"}, "ground_state": {"method": "r²SCAN", "program": "our DFT code", "energy_above_hull_meV_per_atom": 22, "magnetic_order": "ferromagnetic", "kind_of_order_is_decided_in_this_method": false}, "notes_on_the_results": {"notes": ["The remaining notes are on the crystal's structure and ground state.", "The magnetic order is undecided, since the lowest states are too close to rank with confidence."]}, "run_times": {"this_property": ["Our DFT code, r²SCAN single point with Bader charges (10 atoms, 864 k-points, spin-polarised): 37 s on 16 vCPUs (AMD EPYC)."]}}